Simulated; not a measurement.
{"formula": "Al6Ge5", "space_group": "R-3c", "property": "large polarons", "method": {"name": "r²SCAN, by Fröhlich's model and Feynman's solution of it, from the band masses, the Born charges and the vibrations at Γ", "program": "dft", "known_error": "In our tests on six simple semiconductors and halides, the electrons' coupling lay within 20% of the value that follows from measurements in five (listed by Devreese, arXiv:cond-mat/0004497) and was half of it in CuCl (whose measured phonon we took from memory), and holes, edges of d or f bands and compounds of Pb, Bi or Po weren't tested."}, "notes": ["Masses are in electron masses, at the polar phonons' energy from each band edge, and α is the Fröhlich coupling. The model leaves out short-range forces, which can trap a carrier whatever its α.", "Here k is in the reciprocal vectors of the cell that is given."], "caution": "Some of these results are doubtful; see the notes after them.", "structure": {"cell": {"a": 11.455, "c": 11.666}, "sites": [["Al", "36f", 0.0763, 0.2389, 0.4091], ["Ge", "12c", 0, 0, 0.1436], ["Ge", "18e", 0.35, 0, 0.25]], "relaxed_in": "r²SCAN", "starting_structure": "a calculated one from the Materials Project"}, "values": {"electron_frohlich_coupling": 0.119, "electron_polaron_binding_meV": 2.5, "electron_polaron_mass_m_e": 0.23, "hole_frohlich_coupling": 0.191, "hole_polaron_binding_meV": 3.8, "hole_polaron_mass_m_e": 0.36, "mean_longitudinal_polar_phonon_meV": 21}, "ground_state": {"method": "r²SCAN", "program": "dft", "energy_above_hull_meV_per_atom": 47, "magnetic_order": "none"}, "notes_on_the_results": {"notes": ["ε∞ is 27.38 and ε₀ is 37.2, and 1/ε∞ − 1/ε₀, as a mean over directions, is 0.00920. The longitudinal polar modes that screen most lie between 7 and 42 meV. One mean stands for them only roughly.", "Electrons, at a point near k = (0.32, 0.36, 0.18): the conductivity mass is 0.23, and α uses ⟨√m⟩² = 0.23. Summed over the polar modes, α is 0.12, and with a mean phonon of 21 meV the length √(ħ/2mω) is 28.5 Å. The polaron is bound by 2.5 meV, and its mass is 0.23.", "Holes, at Γ: the conductivity mass is 0.35, and α uses ⟨√m⟩² = 0.47, over 2 bands. Summed over the polar modes, α is 0.19, and with a mean phonon of 20 meV the length √(ħ/2mω) is 20.2 Å. The polaron is bound by 3.8 meV, and its mass is 0.36. With the band's anisotropy, the coupling adds to the polaron's mass, to first order, as α = 0.25 would in a round band. By direction and band, the masses run from about 0.16 to 4.2 or more, so one mass stands for them only roughly.", "Each band within 0.12 eV of an edge is calculated out to 0.4 Å⁻¹ from it, and interpolated smoothly between the calculated directions. The conductivity mass is from the carriers' mean squared speed in those bands, by Boltzmann's weights. Their kT is set to two fifths of the phonons' energy, so that a parabolic band's current would be carried at that energy.", "For the coupling and the range of masses, a band is taken as a parabola in each direction, which understates α and the polaron's mass where it flattens further out. Where it doesn't reach the phonons' energy, the parabola is fitted where it comes nearest to that, and is rough. In the coupling, a split-off band counts by its Boltzmann factor at 300 K, or is left out if it's over 0.04 eV away and flat in some direction. A polaron's mass is the conductivity mass times the factor that Feynman's whole solution gives for the ellipsoid that best fits its band.", "With so narrow a calculated gap, ε∞ and a light band's mass can be far off, and the polarons' values with them.", "The remaining notes are on the crystal's structure and ground state.", "At its size, the gap in r²SCAN is typically 20 to 40% too narrow, by our tests, and can be under half the real one."]}, "run_times": {"this_property": ["r²SCAN DFPT Γ-point phonons, permittivity and Born charges with their ground state (22 atoms, 54 k-points, 288-point k-mesh for the field's response in a reduced basis): 12 min on 16 vCPUs (Intel Xeon).", "r²SCAN DFPT permittivity and Born charges with their ground state (22 atoms, 250 k-points, 1,600-point k-mesh for the field's response in a reduced basis): 21 min on 32 vCPUs (AMD EPYC).", "r²SCAN single point with band energies, 2 runs (22 atoms, 54 k-points): 8 s (bands at 56 k-points) and 45 s (bands at 393 k-points) on 16 vCPUs (AMD EPYC).", "r²SCAN single point with band energies, 2 runs (22 atoms, 54 k-points): 9 s (bands at 1 k-point) and 2.6 min (bands at 169 k-points) on 4 vCPUs.", "Together these used 15 vCPU-hours."]}}